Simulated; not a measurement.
{"formula": "C14H10O6U", "space_group": "C2/m", "property": "refractive index and optical absorption", "method": {"name": "r²SCAN+rVV10 by independent particles, moved to HSE06's gap, without excitons, local fields, phonons or spin–orbit coupling", "program": "dft", "known_error": "In our tests on 54 crystals with direct gaps over 1.2 eV, it missed the refractive index measured below the gap by 3% on average, while Abbe numbers were about a quarter too high, and absorption near the edge was often only half the measured."}, "notes": ["The onsets share the error of HSE06's gap.", "Coordinates of k are in the reciprocal axes of the conventional cell.", "The remaining notes are on the crystal's structure and ground state.", "The gap in r²SCAN+rVV10 is typically 20 to 30% too narrow, by our tests.", "With spin–orbit coupling a gap in r²SCAN+rVV10 is usually too narrow, so it needn't be nearer the real one than the gap without."], "caution": "Some of these results are doubtful; see the notes after them.", "structure": {"cell": {"a": 7.046, "b": 17.527, "c": 5.348, "beta": 98.43}, "sites": [["U", "2a", 0, 0, 0], ["H", "4h", 0, 0.431, 0.5], ["H", "8j", 0.1347, 0.2186, 0.8842], ["H", "8j", 0.1372, 0.3608, 0.8844], ["C", "4h", 0, 0.1262, 0.5], ["C", "4h", 0, 0.2105, 0.5], ["C", "4h", 0, 0.3692, 0.5], ["C", "8j", 0.0762, 0.2504, 0.7173], ["C", "8j", 0.0772, 0.3295, 0.7167], ["O", "4i", 0.2492, 0, 0.1166], ["O", "8j", 0.0492, 0.0914, 0.707]], "relaxed_in": "r²SCAN+rVV10", "starting_structure": "a measured one from the Crystallography Open Database"}, "values": {"refractive_index_at_long_wavelengths": 1.82, "electronic_permittivity": 3.3, "refractive_index_at_589_nm": 1.87, "refractive_index_at_589_nm_by_polarisation": {"at 19° from a": 1.62, "at 27° from c": 1.97, "along b": 2.0}, "birefringence_at_long_wavelengths": 0.322, "birefringence_at_589_nm": 0.377, "abbe_number": 20, "onset_of_direct_absorption_at_1_per_μm_eV": 3.48, "onset_above_band_gap_eV": 0.37, "onset_of_direct_absorption_at_10_per_μm_eV": 3.82, "direct_absorption_at_589_nm_per_μm": 0, "efficiency_of_an_ideal_solar_cell_0.5_μm_thick_by_direct_absorption_percent": 1.9}, "ground_state": {"method": "r²SCAN+rVV10", "program": "dft", "energy_above_hull_meV_per_atom": 181, "magnetic_order": "none"}, "notes_on_the_results": {"notes": ["Every transition is moved up by 1.17 eV, which makes the least direct gap 3.12 eV, as in HSE06. That is also its band gap, to within 0.02 eV.", "The transition across r²SCAN+rVV10's least direct gap, at a point near k = (0.15, 0.03, −0.51), is forbidden or nearly so: its Kane energy 2|p|²/m is under 0.01 eV. The first transition at that point whose mean Kane energy is 1 eV or more lies 2.40 eV higher.", "Direct absorption that is under 1 per μm, but can still matter in a thick piece, begins at the least direct gap of 3.12 eV.", "Some polarisation reaches 1 per μm at 3.30 eV, and at 4.74 eV all of them do, a spread of 1.44 eV. The first polarisation lies along b and the last nearly perpendicular to the bc plane, 90° apart.", "Up to 10 eV, the mean ε₂, smoothed, has 6 peaks, of which the lowest in energy and the most prominent are 0.81 at 3.9 eV, 5.8 at 5.6 eV, 4.3 at 6.4 eV and 4.1 at 7.0 eV.", "Sunlight (AM1.5G) offers 1.3 mA/cm² above the band gap of 3.11 eV, of which a film 500 nm thick on a mirror, with no reflection at its front, absorbs 0.7. With only the radiative loss of a perfect absorber with that gap, a film's efficiency would be 1.9%.", "Local fields would lower the index and the absorption most for light polarised perpendicular to its chains. With an empty 5f shell, the real absorption can begin far under HSE06's gap. UO₃'s begins about 1 eV under it (Wei et al., Chem. Sci. 16, 6744, 2025), and uranyl salts absorb from 2.5 eV (Skrodzki et al., Sci. Rep. 8, 11629, 2018), though our HSE06 gives UO₂F₂ a gap of 5.0 eV. If p, d or f levels of uranium form a band edge, spin–orbit coupling mixes them, which can brighten a weak or forbidden transition, though not one that parity forbids, and can shrink the spread between polarisations. r²SCAN+rVV10 misplaces the f levels of uranium, so the transitions from or to them are unreliable.", "Spin–orbit coupling, which is left out, narrows the least direct gap by 0.08 eV, and may move the onsets by as much.", "A uranyl group also absorbs light from about 2.5 eV (Skrodzki et al., 2018, Sci. Rep. 8, 11629), by an excitation within the group, which a band gap leaves out.", "The remaining notes are on the crystal's structure and ground state.", "Its volume ends 7% smaller and its cell's a ends 8% shorter than in the measured structure from which it began. The calculation leaves out thermal and zero-point expansion."]}, "run_times": {"this_property": ["HSE06 single point with band energies (31 atoms, 32 k-points, bands at 5 k-points): 2.3 min on 16 vCPUs (AMD EPYC).", "r²SCAN+rVV10 single point with independent-particle optics, 2 runs (31 atoms, 48 k-points): 19 s (1 k-point for the optics, 53 empty bands) and 3.5 min (90 empty bands) on 16 vCPUs (AMD EPYC).", "Together these used 97 vCPU-minutes."]}}